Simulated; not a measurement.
{"formula": "La3RuIn", "space_group": "P2_1/m", "property": "orbital make-up of the electronic states", "method": {"name": "r²SCAN, with Löwdin's projections of the states", "program": "our DFT code", "known_error": "In our tests on 61 crystals, our DFT code and VASP agreed within 0.05 eV on a centre and 1 point on a share nine times in ten, but another choice of orbitals often changes a share by 10 to 60% of itself, and typically moves a centre by 0.1 eV, or by 0.3 for an early metal's d and 0.7 for a metal's p."}, "notes": ["Our DFT code projects the states on free atoms' orbitals, made orthogonal by Löwdin's method, and our own script averages over energy, so counts and shares are approximate.", "A shell's centre is the mean energy of the middle 80% of its filled states, over all its element's atoms, and its marks are the means around their 10% and 90% points. Its count includes its share of the bonds, so a formally empty shell has one too.", "Energies are from the Fermi level, and states are counted down to −12 eV, or −17 for La 5d, In 5s and In 5p. A shell may have gaps between its marks, so its centre is a mean and needn't be a level. Weight in a distant band can pull a mark far out, and the centre too.", "Densities of states are of both spins, and are converged to about 5%, except beside narrow peaks and in dips. Those at the Fermi level are averaged over about 0.1 eV, so beside a steep edge they take in its tail.", "The rest of the states lies in shells that aren't named, such as most elements' outer s, or in no orbital, as between the atoms. Most metals' empty p shells aren't projected on, so their neighbours' counts and shares take in part of that weight.", "The d shell of La is wide enough to take in part of the neighbours' states, so its weight in the filled states and at the Fermi level can be too high.", "The f shell of La is empty in the free atom, so its count is mixed in from other states, and its weight in the filled states and at the Fermi level depends much on the projection.", "These states are calculated without spin–orbit coupling, which would split In 5p."], "caution": "The crystal's structure or ground state is in some doubt; see the notes after the results.", "structure": {"cell": {"a": 6.17, "b": 7.341, "c": 7.143, "beta": 110.37}, "sites": [["La", "2e", 0.1631, 0.25, 0.1579], ["La", "4f", 0.2982, 0.0085, 0.714], ["Ru", "2e", 0.6432, 0.25, 0.043], ["In", "2e", 0.783, 0.25, 0.6999]], "relaxed_in": "r²SCAN", "starting_structure": "a calculated one from the Alexandria database"}, "values": {"filled_shells": {"La 5d": {"electrons_per_atom": 2.1, "centre_eV": -1.7, "lower_mark_eV": -3.8, "upper_mark_eV": -0.3}, "La 4f": {"electrons_per_atom": 0.2, "centre_eV": -1.65, "lower_mark_eV": -2.9, "upper_mark_eV": -0.3}, "Ru 4d": {"electrons_per_atom": 7.3, "centre_eV": -2.33, "lower_mark_eV": -3.0, "upper_mark_eV": -1.4}, "In 5s": {"electrons_per_atom": 1.2, "centre_eV": -5.45, "lower_mark_eV": -5.7, "upper_mark_eV": -4.0}, "In 5p": {"electrons_per_atom": 2.3, "centre_eV": -1.34, "lower_mark_eV": -2.7, "upper_mark_eV": -0.4}}, "states_at_the_fermi_level_per_eV_per_atom": 0.71, "mean_states_per_eV_per_atom_in_ranges_from_the_fermi_level": {"−1.5 to 0 eV": 0.79, "−0.3 to 0 eV": 0.7, "0 to 0.3 eV": 0.75, "0 to 1.5 eV": 1.13}, "shares_at_the_fermi_level_percent": {"La 5d": 61, "In 5p": 11, "Ru 4d": 8, "La 4f": 6, "In 5s": 1, "the rest": 13}, "states_at_the_fermi_level_per_eV_per_atom_of_its_element": {"La 5d": 0.72, "La 4f": 0.067, "Ru 4d": 0.3, "In 5s": 0.02, "In 5p": 0.39}}, "ground_state": {"method": "r²SCAN", "program": "our DFT code", "energy_above_hull_meV_per_atom": 50, "magnetic_order": "none"}, "notes_on_the_results": {"notes": ["Within 1.5 eV of the Fermi level the density of states, per eV and atom and averaged over about 0.1 eV, is highest (1.91) at the upper end of that range. Within 1.5 eV of the Fermi level it is lowest (0.45) at −1.00 eV.", "The remaining notes are on the crystal's structure and ground state.", "The crystal lies 50 meV per atom above another structure of this formula, one from OQMD in space group P6_3/mmc."]}, "run_times": {"this_property": ["Our DFT code, r²SCAN single point with density of states (10 atoms, 180 k-points, 1,080-point k-mesh for the density of states): 1.9 min on 16 vCPUs (Intel Xeon)."]}}